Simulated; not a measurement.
{"formula": "NiWO4", "space_group": "P2/c", "property": "core-level binding energy in X-ray photoemission", "of": {"line": "O 1s"}, "method": {"name": "r²SCAN+U (U = 2.4 eV on Ni and 3 eV on W) without the valence electrons' spin–orbit coupling, with a core electron taken out of one atom in a supercell of 96 atoms, and the valence electrons relaxed (ΔSCF)", "program": "dft", "known_error": "We have set no line with a U against a measurement. Without one, r²SCAN's own energies in crystals with a gap were usually too high, by up to 1.3 eV for a 1s line and 3.8 for others."}, "notes": ["The spins were started in the crystal's antiferromagnetic order.", "Counted from the valence band's top, an energy tells as much of that top as of the atom's charge, and a spectrum that is counted from the Fermi level would lie higher.", "The sites of O are numbered as the structure lists them, and a value without a site is the mean over its atoms.", "The energies are the calculation's own, with no measured line to set their scale. In the supercell, the DFT code's search for a lower state of the electrons was off. Satellites, vibrations and surfaces are left out.", "The remaining notes are on the crystal's structure and ground state.", "In our tests on oxides of divalent Mn or Ni, the gap in r²SCAN with a U was mostly too narrow, by up to 1.8 eV.", "r²SCAN+U can choose the wrong magnetic order, or give one to a crystal that really has none."], "values": {"binding_energy_from_the_valence_band_top_eV": 528.3, "binding_energy_from_the_valence_band_top_by_site_eV": {"O1": 528.44, "O2": 528.16}, "counted_from": "the valence band's top"}, "structure": {"cell": {"a": 4.611, "b": 5.674, "c": 4.918, "beta": 89.97}, "sites": [["Ni", "2e", 0, 0.158, 0.25], ["W", "2f", 0.5, 0.6799, 0.25], ["O", "4g", 0.2421, 0.1227, 0.5967], ["O", "4g", 0.2809, 0.392, 0.068]], "relaxed_in": "r²SCAN+U (U = 2.4 eV on Ni and 3 eV on W)", "starting_structure": "a measured one from the Crystallography Open Database"}, "ground_state": {"method": "r²SCAN+U", "program": "dft", "energy_above_hull_meV_per_atom": 0, "magnetic_order": "antiferromagnetic"}, "notes_on_the_results": {"notes": ["The same calculation in plain r²SCAN gives a mean of 528.81 eV.", "The hole leaves the supercell charged. The DFT code adds 0.38 eV for its periodic images, with the electrons' permittivity of 5.2 to 5.8 that it gives in PBEsol+U."]}, "run_times": {"this_property": ["r²SCAN+U single point (24 atoms, 16 k-points, spin-polarised): 10 s on 4 vCPUs (AMD EPYC).", "PBEsol+U DFPT permittivity and Born charges with their ground state (24 atoms, 36 k-points, 144-point k-mesh for the field's response in a reduced basis, spin-polarised): 3.7 min on 16 vCPUs (AMD EPYC).", "pydefect, image-charge correction: 2 s on 4 vCPUs (AMD EPYC).", "r²SCAN+U ΔSCF core-level binding energy from a ground state and a core-hole run, 2 runs (96 atoms, 4 k-points, spin-polarised): 3.3 to 3.8 min each on 16 vCPUs (AMD EPYC).", "r²SCAN single point (24 atoms, 16 k-points, spin-polarised): 9 s on 4 vCPUs (AMD EPYC).", "r²SCAN ΔSCF core-level binding energy from a ground state and a core-hole run, 2 runs (96 atoms, 4 k-points, spin-polarised): 2.6 to 2.9 min each on 16 vCPUs (AMD EPYC).", "Together these used 4.3 vCPU-hours."]}}